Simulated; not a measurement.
{"formula": "Ag2AuTe3", "space_group": "Immm", "property": "Bader charges", "method": {"name": "r²SCAN, with Bader's analysis of the density", "program": "our DFT code", "known_error": "In our tests on over 100 crystals, our DFT code's and VASP's mean charges of an element differed by 0.01 e in the median, and by about 0.3 e at most, in perchlorates, where our DFT code's match a calculation with all the electrons."}, "notes": ["A Bader charge is not an oxidation state: in a salt it's usually smaller, and in an alloy it also counts how the atoms share the space.", "Our own script averages the atoms' charges, and gives any maximum of the density on a bond between two like atoms of a non-metal or metalloid to those atoms.", "Electrons between the atoms, as in an electride, count as an atom's unless the density has a maximum there.", "The values leave out spin–orbit coupling."], "structure": {"cell": {"a": 4.083, "b": 5.832, "c": 12.372}, "sites": [["Ag", "4i", 0, 0, 0.3332], ["Au", "2a", 0, 0, 0], ["Te", "2d", 0.5, 0, 0.5], ["Te", "4j", 0.5, 0, 0.1592]], "relaxed_in": "r²SCAN", "starting_structure": "a calculated one from the Alexandria database"}, "values": {"mean_charges_e": {"Ag": 0.19, "Au": -0.18, "Te": -0.07}, "mean_basin_volumes_Å3": {"Ag": 19.8, "Au": 22.2, "Te": 28.5}}, "ground_state": {"method": "r²SCAN", "program": "our DFT code", "energy_above_hull_meV_per_atom": 76, "magnetic_order": "none"}, "run_times": {"this_property": ["Our DFT code, r²SCAN single point with Bader charges (6 atoms, 576 k-points): 22 s on 4 vCPUs (AMD EPYC)."]}}